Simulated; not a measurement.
{"formula": "GdMnO3", "space_group": "Pnma", "property": "effective masses", "method": {"name": "r²SCAN+U without spin–orbit coupling or phonons, as the bare bands' conductivity masses, averaged over each edge's carriers at 300 K", "program": "The DFT code and BoltzTraP2 26.3.1", "known_error": "We have no test on magnets, whose masses depend strongly on the functional and the U."}, "notes": ["A carrier's mass is the harmonic mean over directions.", "The distance to the next band is the least at one k-point, among the states within 0.1 eV of the edge.", "A density-of-states mass is that of one band with both spins which would hold as many carriers.", "Spin–orbit coupling on its heavy atoms can change the masses markedly.", "The moments are held in their order, which a real crystal may have lost at 300 K. Another order, even of nearly the same energy, can halve or double a heavy mass.", "These masses can depend strongly on the U, and with the same U two codes differed by a quarter in one of our tests. Real carriers in such a crystal may hop as small polarons, which are left out.", "Coordinates of k are in the reciprocal axes of the conventional cell.", "The remaining notes are on the crystal's structure and ground state.", "In our tests on oxides, the gap in r²SCAN with a U missed measured ones by 0.5 eV on average, and was about as often too wide as too narrow.", "r²SCAN+U can choose the wrong magnetic order, or give one to a crystal that really has none."], "caution": "Some of these results are doubtful; see the notes after them.", "values": {"electron_mass_mₑ": 1.4, "electron_masses_by_direction_mₑ": {"along b": 0.6, "along a": 3.8, "along c": 6.1}, "electron_density_of_states_mass_mₑ": 2.1, "effective_density_of_conduction_states_at_300_K_per_cm3": 7.6e+19, "conduction_bottom_at": "Γ", "distance_to_the_next_conduction_band_of_its_spin_eV": 0.69, "distance_to_the_conduction_bottom_of_the_other_spin_eV": 1.94, "hole_mass_mₑ": 2.7, "hole_masses_by_direction_mₑ": {"along b": 2.0, "along a": 2.6, "along c": 4.4}, "hole_density_of_states_mass_mₑ": 2.8, "effective_density_of_valence_states_at_300_K_per_cm3": 1.2e+20, "valence_top_at": "near k = (0, 0, 0.16)", "distance_to_the_next_valence_band_of_its_spin_eV": 0.52, "distance_to_the_valence_top_of_the_other_spin_eV": 1.65}, "structure": {"cell": {"a": 5.855, "b": 7.462, "c": 5.339}, "sites": [["Gd", "4c", 0.079, 0.25, 0.4832], ["Mn", "4a", 0, 0, 0], ["O", "4c", 0.4665, 0.25, 0.6061], ["O", "8d", 0.176, 0.5513, 0.7061]], "relaxed_in": "r²SCAN+U (U = 1.7 eV on Mn)", "starting_structure": "a measured one from the Crystallography Open Database"}, "ground_state": {"method": "r²SCAN+U", "program": "dft", "energy_above_hull_meV_per_atom": 0, "magnetic_order": "ferrimagnetic"}, "notes_on_the_results": {"notes": ["The conduction band comes within 0.02 eV of its bottom at a point near k = (0, 0, 0.16) too.", "The gap of these bands, 0.47 eV, is well under HSE06's, 1.83, but HSE06 can overstate the gaps of such compounds, so either may be the nearer.", "The real crystal may be a metal, without these band edges."]}, "run_times": {"this_property": ["r²SCAN+U single point with band energies, 7 runs (20 atoms, 160 k-points, spin-polarised): from 14 s (bands at 2 k-points) to 58 s (bands at 320 k-points) on 16 vCPUs (AMD EPYC), summing to 4.2 min.", "BoltzTraP2, band interpolation and Boltzmann transport (20 atoms, 6 bands, 556 irreducible k-points): 22 s on 4 vCPUs (AMD EPYC).", "Together these used 69 vCPU-minutes."]}}